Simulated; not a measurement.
{"formula": "Pd2PtZn", "space_group": "P4/mmm", "property": "electric field gradients and quadrupole couplings", "method": {"name": "r²SCAN", "program": "our DFT code", "known_error": "These runs use's own PAW data, which differ from the ground state's."}, "notes": ["The gradients are for atoms at rest. Vzz is the tensor's principal value of largest size. A coupling is the size of eQVzz/h, for the isotope's tabulated quadrupole moment Q (Stone, IAEA, INDC(NDS)-0833, 2021).", "Spin–orbit coupling is left out, which can move the gradients at and beside Pt. In our tests it moved some heavy elements' by next to nothing, and Bi's in Bi₂Se₃ by over half.", "We haven't compared a gradient at Pt with measurement, so the known error doesn't cover it."], "caution": "Some of these results are doubtful; see the notes after them.", "structure": {"cell": {"a": 3.879, "c": 3.881}, "sites": [["Pd", "2e", 0, 0.5, 0.5], ["Pt", "1a", 0, 0, 0], ["Zn", "1c", 0.5, 0.5, 0]], "relaxed_in": "r²SCAN", "starting_structure": "a calculated one from the Alexandria database"}, "values": {"sites": {"Pd": {"Vzz_1e21_V_per_m2": -1.63, "asymmetry": 0.57, "isotope": "105Pd", "quadrupole_coupling_size_MHz": 26.0, "highest_NQR_line_MHz": 7.39}, "Pt": {"Vzz_1e21_V_per_m2": -5.58, "asymmetry": 0.0, "Vzz_axis": "along c"}, "Zn": {"Vzz_1e21_V_per_m2": 1.13, "asymmetry": 0.0, "isotope": "67Zn", "quadrupole_coupling_size_MHz": 3.33, "highest_NQR_line_MHz": 1.0}}}, "ground_state": {"method": "r²SCAN", "program": "our DFT code", "energy_above_hull_meV_per_atom": 44, "magnetic_order": "none"}, "notes_on_the_results": {"notes": ["By Löwdin's projections in our DFT code, Pt's d orbitals hold 9.15 electrons, and dxy + dx²−y² − (dxz + dyz)/2 − dz² is +0.05, with z along the axis of Vzz. These counts move charge from anions to cations, so they compare only between sites with like neighbours, and to about 0.03 electron. A positive imbalance makes Vzz more positive, but uneven p orbitals, which aren't counted, often outweigh it.", "The gradient at Pd and Pt is what is left of large parts that cancel. In our repeats of gradients over 0.3 × 10²¹ V/m² that passed our other checks, our DFT code's and VASP's sizes differed by over a quarter at 3 of 36 sites of Pd.", "At Pd and Zn, a coarser mesh of k-points may change the gradient by up to a quarter, or by 0.04 × 10²¹ V/m² where it is small."]}, "run_times": {"this_property": ["Our DFT code, r²SCAN single point with electric field gradients (4 atoms, 17,100 k-points): 1.8 min on 4 vCPUs (Intel Xeon).", "Our DFT code, r²SCAN single point with electric field gradients on a coarser k-mesh as a check (4 atoms, 6,750 k-points): 45 s on 4 vCPUs (Intel Xeon).", "Our DFT code, r²SCAN single point (4 atoms, 3,456 k-points): 23 s on 4 vCPUs (AMD EPYC).", "Together these used 12 vCPU-minutes."]}}